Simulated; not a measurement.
{"formula": "Nd4FeOS6", "space_group": "P6_3mc", "property": "piezoelectric response", "method": {"name": "r²SCAN, from the Berry phases and stresses of strained cells, the Born charges and the vibrations at Γ, at 0 K, with those charges from Berry phases, and with the electronic permittivity in HSE06, in its magnetic order and averaged over that order's domains", "program": "our DFT code", "known_error": "In our tests of r²SCAN on three crystals like wurtzite, d₃₃ was 2 to 20% from the measured one, and a soft crystal's coefficients, or those whose electrons' and atoms' parts largely cancel, can be much further off; none of those tests used our PAW files with 4f in the core or was on a magnet."}, "notes": ["Perturbation theory here doesn't take r²SCAN with spin, so the electronic permittivity, on which k² and g rest in part, is HSE06's. In our tests HSE06's electronic permittivity was 5% below the measured one in MnO, and 7 to 25% below PBEsol+U's in four oxides.", "The coefficients are the independent ones of one structural domain, in Voigt's notation, with x along a and y in the plane of a and b. e is for a held strain, and d for a free crystal. Both change sign in the inverted crystal.", "The remaining notes are on the crystal's structure and ground state.", "Nd is calculated as trivalent, with its 4f electrons held in the core, so their moment and levels are left out. Its PAW file is pslibrary's, regenerated with an added f projector that was set by agreement with VASP.", "r²SCAN can choose the wrong magnetic order, or give one to a crystal that really has none."], "caution": "The crystal's structure or ground state is in some doubt; see the notes after the results.", "values": {"largest_longitudinal_e_C_per_m2": 0.53, "largest_longitudinal_d_pC_per_N": 9.0, "largest_shear_d_pC_per_N": 21.8, "size_of_hydrostatic_d_pC_per_N": 2.9, "largest_longitudinal_g_mV_m_per_N": 49.6, "largest_thickness_coupling_k2_percent": 1.4, "largest_shear_thickness_coupling_k2_percent": 5.3, "largest_clamped_film_e31f_C_per_m2": 0.55, "largest_harvesting_figure_GPa": 1.7, "e_C_per_m2": {"e15": -0.45, "e31": -0.14, "e33": -0.44}, "d_pC_per_N": {"d15": -21.8, "d31": 0.1, "d33": -3.1}, "elastic_constants_GPa": {"C11": 125, "C12": 66.5, "C13": 50.7, "C33": 146, "C44": 20.7}}, "structure": {"cell": {"a": 9.341, "c": 6.719}, "sites": [["Nd", "2b", "1/3", "2/3", 0], ["Nd", "6c", 0.1976, 0.8024, 0.4689], ["Fe", "2a", 0, 0, 0.292], ["O", "2b", "1/3", "2/3", 0.3448], ["S", "6c", 0.1215, 0.8785, 0.0727], ["S", "6c", 0.4691, 0.5309, 0.7478]], "relaxed_in": "r²SCAN", "starting_structure": "a calculated one from the Materials Project"}, "ground_state": {"method": "r²SCAN", "program": "our DFT code", "energy_above_hull_meV_per_atom": 37, "magnetic_order_without_4f_moments": "ferromagnetic", "kind_of_order_is_decided_in_this_method": false}, "notes_on_the_results": {"notes": ["The longitudinal e is largest in size along any direction 40° from c, at −0.53 C/m². Of that, +0.04 comes from the electrons with the atoms held, and −0.57 from the atoms' shifts, to which the vibration at 177 cm⁻¹ (77% S and 14% Nd, by kinetic energy) gives −0.50.", "A plate's most nearly longitudinal thickness vibration has a coupling k² of up to 1.4%, with the plate's normal along any direction 44° from c. Along it, the static permittivity with the cell held is 19.8, and the stiffness against stretching is 114 GPa. A shear thickness vibration's k² is up to 5.3%, with the normal along any direction normal to c. Its motion is along (x, y, z) = (0.00, 0.00, 1.00) if the normal lies along x, with an e of 0.45 C/m² in size and a stiffness at zero field of 20.7 GPa. The static permittivity along that normal is 19.8.", "In a film that its substrate holds in the plane, the transverse coefficient e₃₁,f, which is the charge on its faces for a stretch in the plane, is up to 0.55 C/m² in size, with the film's normal along any direction 64° from c. With that normal, e₃₁,f is +0.55 C/m² for a stretch along (x, y, z) = (−0.44, 0.00, 0.90) if the normal lies between x and z, against +0.14 for one across that. Of the +0.55, −0.05 comes from the electrons with the atoms held, and +0.60 from the atoms' shifts, to which the vibration at 66 cm⁻¹ (82% Nd and 16% S, by kinetic energy) gives +0.55. The harvesting figure e₃₁,f²/ε is up to 1.7 GPa, with the normal along any direction 64° from c, where the film's relative permittivity is 20.3.", "In size, the largest longitudinal d is 9.0 pC/N, along any direction 51° from c. The largest voltage coefficient g of a plate with electrodes on its faces, which is d over the free crystal's permittivity, both along its normal, is 49.6 mV m/N, along any direction 51° from c. The largest shear coefficient of any cut is 21.8 pC/N in size, with the field along any direction normal to c, and the shear in a plane that contains the field. The hydrostatic coefficient, which is the polarisation that an equal pressure on all sides gives, is 2.9 pC/N in size. For a field along the polar axis, in whichever sense gives the larger result, the least of the three principal strain coefficients is −3.4 pC/N.", "A comparison in PBEsol, with a U of 3.5 eV on Fe, on the crystal relaxed again, gave no result. The electrons, or their response, did not reach self-consistency. That relaxation, and any run in PBEsol with phonons or Berry phases, count in this record's times, but not in its values.", "The remaining notes are on the crystal's structure and ground state.", "The magnetic order is undecided, since an order that lay near or below parallel spins in rougher runs has no final run on this structure.", "A distortion to a lower symmetry strains the crystal by up to 0.8% and shifts atoms by up to 0.09 Å, which is averaged out in the structure that is given.", "Without a U, the gap in r²SCAN of a compound with moments on an open d shell can be several times too narrow."]}, "run_times": {"this_property": ["Our DFT code, r²SCAN finite-difference Γ-point phonons with their ground state (24 atoms, 48 k-points, spin-polarised): 69 min on 16 vCPUs (AMD EPYC).", "Our DFT code, r²SCAN single point with Berry-phase polarisation, 94 runs (24 atoms, spin-polarised): from 37 s (96 k-points) to 3.7 min (175 k-points) on 16 vCPUs, summing to 2.4 h.", "Our DFT code, HSE06 single point (24 atoms, 24 k-points, spin-polarised): 36 min on 16 vCPUs (AMD EPYC).", "Our DFT code, HSE06 DFPT permittivity and Born charges with their ground state (24 atoms, 24 k-points, spin-polarised): 5.0 h on 32 vCPUs (AMD EPYC).", "Our DFT code, PBEsol+U single point, 3 runs (spin-polarised): from 44 s (24 atoms, 80 k-points) to 2.2 min (48 atoms, 16 k-points) on 16 vCPUs (AMD EPYC), summing to 4.4 min.", "Our DFT code, PBEsol+U search for the lowest filling of the orbitals (48 atoms, 4 k-points, spin-polarised, light settings): 2.6 min on 16 vCPUs (AMD EPYC).", "Our DFT code, PBEsol+U relaxation, 2 runs (48 atoms, spin-polarised): 9.0 min (45 k-points, 2 steps) and 36 min (16 k-points, 24 steps) on 16 vCPUs.", "Our DFT code, PBEsol+U single point with band energies, 2 runs (24 atoms, 80 k-points, spin-polarised): 72 s (bands at 38 k-points) and 93 s (bands at 64 k-points) on 16 vCPUs (AMD EPYC).", "Our DFT code, PBEsol+U DFPT Γ-point phonons, permittivity and Born charges with their ground state, with its SCF unconverged, 2 runs (24 atoms, 32 k-points, spin-polarised): 33 min each on 16 vCPUs (AMD EPYC).", "Together these used 258 vCPU-hours."]}}